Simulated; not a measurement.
{"formula": "Bi2SeS2", "space_group": "R-3m", "property": "lattice thermal conductivity", "of": {"temperature_K": 300}, "method": {"name": "the phonons' Boltzmann equation with three-phonon, four-phonon and isotope scattering, and wave-like tunnelling between branches, on forces from r²SCAN+rVV10", "program": "The DFT code, phono3py 4.13 and FourPhonon 1.3, with our own scripts for the force constants", "known_error": "In our test of r²SCAN+rVV10 near 300 K on 14 crystals of layers or chains, and none of molecules, it was typically a factor of 1.4 from the measured value, and mostly too high."}, "notes": ["Se and S are ordered here on sites with like surroundings, over which a real sample may mix them at random. The conductivity is the ordered model's. Scattering by disorder is left out, so the disordered alloy's may be several times lower, above all where it mixes unlike masses.", "The conductivity is a mean over directions, for the perfect lattice as it is at 0 K, whether or not that survives to this temperature.", "The force constants were fitted to the forces in 114 randomly displaced supercells, with Born charges found by perturbation theory with r²SCAN.", "Across weak bonds the value is the least sure: in three layered crystals, other random supercells moved it by 11 to 24%, and the ratio of the best direction to the worst by up to 37%.", "The strongest bonds set the cubic forces' share, which says little of a loosely held atom.", "The carriers' medians are weighted by the heat that each mode carries, and that of the free path needn't be the product of the other two. These medians follow whichever modes still carry the heat, so more scattering can raise them.", "The carriers' speed along a direction is only its part that way, and the figures that name no direction are of the mean.", "Branches are counted from the lowest at each wavevector.", "The phonons' mesh has 2,601 wavevectors, and a listed mode's share of the heat is that of all its equivalent wavevectors together. The modes nearest Γ also stand for the longer waves that the mesh misses, so their shares, and those of the lowest frequencies, depend on the mesh.", "Tunnelling between branches is in the conductivity, and is left out of the shares of the heat and of the medians.", "The grains' walls are taken to scatter every phonon. The values by axis within one grain have the bulk crystal's tunnelling.", "Wavevectors q are in the reciprocal axes of the conventional cell.", "The vibrations are calculated without spin–orbit coupling, which can shift them with such heavy atoms.", "The remaining notes are on the crystal's structure and ground state.", "The ground state's two gaps alone don't show whether spin–orbit coupling has inverted the bands.", "Without spin–orbit coupling, the gap in r²SCAN+rVV10 of a compound of Pb, Bi or Po can be far wider than the real one, as it is in PbTe and Bi₂Te₃.", "With spin–orbit coupling a gap in r²SCAN+rVV10 is usually too narrow, unless the bands are inverted, so it needn't be nearer the real one than the gap without."], "structure": {"cell": {"a": 4.065, "c": 28.455}, "sites": [["Bi", "6c", 0, 0, 0.4027], ["Se", "3a", 0, 0, 0], ["S", "6c", 0, 0, 0.2147]], "relaxed_in": "r²SCAN+rVV10", "starting_structure": "a calculated one from the Alexandria database"}, "values": {"conductivity_W_per_m_K": 2.4, "conductivity_by_axis_W_per_m_K": {"a": 3.1, "b": 3.1, "c": 0.94}, "isotopically_pure_conductivity_W_per_m_K": 2.4, "conductivity_in_100_nm_grains_W_per_m_K": 1.7, "conductivity_by_axis_within_one_100_nm_grain_W_per_m_K": {"a": 2.3, "b": 2.3, "c": 0.49}, "frequency_below_which_heat_is_carried_in_100_nm_grains_cm-1": {"50%": 40, "90%": 111}, "percent_of_heat_by_the_lowest_three_branches_in_100_nm_grains": 62, "lattice_thermal_diffusivity_mm2_per_s": 1.6, "isochoric_heat_capacity_MJ_per_m3_K": 1.46, "heat_carriers": {"median_free_path_nm": 32, "median_speed_km_per_s": 1.6, "median_lifetime_ps": 17, "percent_of_heat_capacity_that_carries_half_the_heat": 1.6}, "heat_carriers_along_the_best_direction": {"median_speed_km_per_s": 1.4, "median_lifetime_ps": 15, "percent_of_heat_capacity_that_carries_half_the_heat": 1.2}, "heat_carriers_along_the_worst_direction": {"median_speed_km_per_s": 1.1, "median_lifetime_ps": 58, "percent_of_heat_capacity_that_carries_half_the_heat": 0.13}, "frequency_below_which_heat_is_carried_cm-1": {"50%": 31, "90%": 100}, "percent_of_heat_by_frequency_cm-1": {"0 to 20": 24, "20 to 40": 40, "40 to 60": 13, "60 to 80": 9, "80 to 100": 4, "100 to 120": 4, "120 to 140": 1, "over 140": 4}, "percent_of_heat_by_branch": {"1": 28, "2": 20, "3": 24, "4": 7, "5": 6, "6": 3, "7 to 15": 11}, "modes_that_carry_the_most_heat": [{"branch": 3, "at": "q = (1/17, 0, 0)", "equivalent_wavevectors": 6, "frequency_cm-1": 20, "speed_km_per_s": 3.5, "lifetime_ps": 51, "percent_of_heat": 4.1}, {"branch": 3, "at": "q = (1/17, 0, 1/3)", "equivalent_wavevectors": 6, "frequency_cm-1": 20, "speed_km_per_s": 3.1, "lifetime_ps": 70, "percent_of_heat": 3.4}, {"branch": 3, "at": "q = (0, 0, 1/3)", "equivalent_wavevectors": 2, "frequency_cm-1": 9, "speed_km_per_s": 2.2, "lifetime_ps": 350, "percent_of_heat": 2.6}, {"branch": 1, "at": "q = (1/17, 0, 0)", "equivalent_wavevectors": 6, "frequency_cm-1": 8, "speed_km_per_s": 1.7, "lifetime_ps": 110, "percent_of_heat": 2.0}, {"branch": 3, "at": "q = (0, 1/17, 1/3)", "equivalent_wavevectors": 6, "frequency_cm-1": 24, "speed_km_per_s": 3.3, "lifetime_ps": 34, "percent_of_heat": 1.9}, {"branch": 2, "at": "q = (0, 1/17, 1/3)", "equivalent_wavevectors": 6, "frequency_cm-1": 10, "speed_km_per_s": 1.8, "lifetime_ps": 110, "percent_of_heat": 1.9}, {"branch": 2, "at": "q = (1/17, 0, 0)", "equivalent_wavevectors": 6, "frequency_cm-1": 12, "speed_km_per_s": 2.1, "lifetime_ps": 62, "percent_of_heat": 1.7}, {"branch": 3, "at": "q = (1/17, 0, 2/3)", "equivalent_wavevectors": 6, "frequency_cm-1": 23, "speed_km_per_s": 2.3, "lifetime_ps": 53, "percent_of_heat": 1.1}], "heat_capacity_weighted_anharmonic_linewidth_percent_of_frequency": 3.5, "cubic_forces_at_classical_thermal_displacements_percent_of_harmonic": 20, "four_phonon_percent_of_heat_carrying_phonons_scattering": 9, "tunnelling_percent_of_conductivity": 6}, "measured": ["Measured on Bi2SeS2 (Pnma): thermal conductivity 0.87 W/(m K) (polycrystal, 99% dense, 295 K, less the electrons' part, laser flash).", "Measured on Bi2SeS2 (Pnma): thermal conductivity 0.72 W/(m K) (polycrystal, 98% dense, 295 K, less the electrons' part, laser flash)."], "ground_state": {"method": "r²SCAN+rVV10", "program": "dft", "energy_above_hull_meV_per_atom": 42, "magnetic_order": "none"}, "notes_on_the_results": {"notes": ["The conductivity would be 10% higher without four-phonon scattering, and 2% lower in the relaxation-time approximation.", "Our own correction for the longest sound waves, which phono3py's mesh samples poorly, gives 8% of the conductivity.", "Tunnelling isn't calculated again for the mean values without four-phonon scattering, with one isotope of each element and in grains, but is held at 0.14 W/(m K).", "By the fitted force constants, the lowest optical mode at Γ is 42 cm⁻¹, moving the atoms mostly perpendicular to c, with 94% of its kinetic energy on Bi; and the lowest mode of the waves that double the cell, at q = (0, 0, 3/2), is 17 cm⁻¹, moving the atoms mostly perpendicular to c, with 82% of its kinetic energy on Bi. Under 40 cm⁻¹ the fit can be off by tens of cm⁻¹, and can hide a weak instability.", "A separate calculation of its harmonic spectrum, by frozen waves, found no imaginary mode at its own wavevectors."]}, "run_times": {"this_property": ["Drawing of randomly displaced supercells: 1 s on 4 vCPUs (AMD EPYC).", "r²SCAN+rVV10 single point, 63 runs: from 7 s (20 atoms, 2×2×2 k-mesh) to 76 s (30 atoms, 2×2×2 k-mesh) on 4 vCPUs, summing to 18 min.", "r²SCAN+rVV10 single point, 55 runs: from 6 s (30 atoms, 8 k-points) to 28 s (30 atoms, 36 k-points) on 16 vCPUs, summing to 9.4 min.", "r²SCAN DFPT permittivity and Born charges with their ground state (5 atoms, 200 k-points, 675-point k-mesh for the density and further k-points of its own for the field's response): 2.4 min on 4 vCPUs (Intel Xeon Platinum 8259CL).", "phono3py and FourPhonon, phonon Boltzmann transport with three-phonon scattering and randomly sampled four-phonon processes, after a fit of force constants to given forces (5 atoms, 2,601 three-phonon q-points): 4.5 min on 16 vCPUs (AMD EPYC).", "Together these used 5.0 vCPU-hours."]}}